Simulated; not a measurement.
{"film": "amorphous In–Ga oxide (In:Ga = 3:1)", "defect": "an oxygen vacancy", "method": "Plane-wave PAW DFT in VASP 6.6.1, with the potentials In_d, Ga_d_GW, Zn, O and H, at 450 eV, in a periodic amorphous cell of about 72 metal atoms, made self-consistent at the one k-point (¼, ¼, ¼). Each run begins with a rough one in PBEsol, which in a charged cell gives a BRMIX warning, as it starts from neutral atoms. Every run is a single point at a structure that r²SCAN relaxed in our DFT code, in a cell that a learned potential had quenched. A defect's structure is a minimum from a search about one site. It needn't be the lowest there, nor its charge the stable one. The cell has one defect for about 100 O, and a uniform background cancels any charge. Its O are matched to the perfect film's by the least movement, which also names any vacant site, and a distance from the defect is from the nearest of that site and its H. r²SCAN and LAK are meta-GGAs, and HSE06 is a screened hybrid. A shift is a core electron's binding energy, as XPS sees it, less its element's mean in the perfect cell. An initial-state shift has no hole, and is that of the depth of r²SCAN's 1s level, for the metals too. A shift with the hole comes from the cost in total energy of taking an electron from one atom's O 1s, In 3d, Ga 2p or Zn 2p shell and out of the cell, while the valence electrons relax, without spin, and the atoms and the other core electrons are held. That cost less the 1s level's depth is set against its mean over eight O, or two atoms of that metal, drawn at random from the perfect cell, and the difference is added to the initial-state shift. A defect's cell is aligned with the perfect one on the levels of the half of the atoms that lie furthest from the defect. The atoms described are any hydroxyl's O, the nearest metal to any H on metal and, where electrons are trapped, the nearby metal or pair of metals whose spheres gain most s electrons in r²SCAN. Beside an H, those must also match the metals that hold the electrons in our DFT code. If that leaves no O or no metal, the most changed one is added, which is that within 4 Å whose 1s level the defect moves most, up or down. In, Ga and Zn count as bonded to O within 2.65, 2.35 and 2.5 Å, and to H within 2.45, 2.2 and 2.25, and H to O within 1.3.", "film's_making": "The film is modelled by 8 cubic, periodic and stoichiometric cells of 180 atoms, with no surface and no hydrogen of their own. A learned potential cooled each from a melt, at 10 K/ps from 1,900 to 700 K, at no pressure. r²SCAN relaxed the cells to zero pressure, though a cube keeps a shear stress of about 1 GPa, and aged them: it put a vacancy (neutral, and +2) or a proton at each O, or a hydride beside each metal atom, relaxed, undid that and relaxed again, and kept any form that was over 0.04 eV lower with no O–O or metal–metal bond. A wider search can still find lower ones. A sputtered or ALD film isn't made so, and its structure may differ.", "known_errors": "An initial-state shift can have the wrong sign beside a defect: in our first 450 or so defects, r²SCAN's hole added 0.4 to 1.0 eV at a hydroxyl, and took 0.3 to 1.0 eV from a metal with trapped electrons, 0.2 ± 0.1 from a hydride's metal and 0.1 ± 0.2 from an O beside a vacancy. Beside a charged defect that was alone, with no free carriers, the shifts would be roughly 0.2 eV higher for each positive charge and lower for each negative one, which can be 100% of them, and that isn't added. The few drawn atoms leave the zero of the shifts with a hole unsure by about 0.04 eV, or 8% of a shift of 0.5 eV. In five defects' cells, a cutoff of 600 eV or four k-points moved r²SCAN's shifts by at most 0.01 eV, or 2% of their mean size. Between gases, such shifts were within about 5% of those of PySCF with all electrons, though each metal had only two or three gases. No larger cell was tried, and no second code has repeated a film.", "lab_check": "Against hydroxyls' measured O 1s shifts in eight crystalline hydroxides and oxyhydroxides, r²SCAN's were 14% (0.16 eV) off on average, mostly too small, which passes our bar of 25%. LAK's and HSE06's were 12% off. In amorphous InGaZnO₄, ZnGa₂O₄ and ZnAl₂O₄, seven separations of O 1s from a metal's line, less the same in that metal's own oxide, were 92% (0.23 eV) off in r²SCAN, which misses that bar, though the sources themselves scatter by 0.1 to 0.3 eV. The shifts of metal–metal bonds in GaSe and InSe had the right sign and were 33% too small, but are too few for a test. No shift at a vacancy or a hydride was checked.", "series": "XPS shifts: oxygen vacancies in amorphous In–Ga oxide (In:Ga = 3:1)", "cell": {"name": "cell 3, site 144", "atoms_with_no_defect": "In54 Ga18 O108", "side_Å": 13.35, "film's_density_g/cm³": 6.51}, "charge": "+2", "metals_about_the_vacant_site_in_the_perfect_film": "In2Ga", "atoms_within_4_Å_of_the_defect_or_described_below,_by_their_numbers_in_this_cell,_xyz_in_Å": "the vacant site: 0.00 0.00 0.00; O 75: -1.38 1.29 0.15; In 3: -0.94 -0.31 -2.26; In 40: -1.18 0.79 2.17; Ga 71: -0.64 2.66 -0.83; O 131: 1.64 -1.98 1.43; O 112: -2.51 -1.13 -1.04; O 165: 2.54 -0.95 -1.24; Ga 60: 2.89 -0.94 0.52; O 93: -0.74 1.79 -2.46; O 74: -0.08 -3.24 -0.61; O 162: -2.76 -0.51 1.80; O 86: 0.30 0.18 3.41; O 140: 0.70 -1.05 -3.23; O 160: 1.12 3.22 -0.62; In 50: -2.49 -2.30 0.79; O 88: 3.12 0.64 1.41; In 37: -3.57 0.54 -0.20; In 23: 1.47 -2.69 -1.93; Ga 59: 0.57 -3.51 1.12", "about_this_form": ["A wider search in r²SCAN has since found a lower form at this site and charge."], "atoms": [{"line": "O 1s of atom 165", "is": "the most changed O within 4 Å", "neighbours_(and_how_many_O_each_metal_has)": "Ga at 1.80 Å (4 O), In at 2.16 Å (6 O), In at 2.18 Å (5 O)", "from_the_defect_Å": 2.98, "in_the_perfect_film": "Ga at 1.85 Å (4 O), In at 2.24 Å (6 O), In at 2.25 Å (5 O)", "moved_from_there_Å": 0.27, "initial-state_shift_in_r²SCAN_eV": -0.19, "of_which_the_change_from_the_perfect_film_eV": -0.22, "shift_with_the_hole_eV": {"r²SCAN": -0.1, "LAK": -0.09, "HSE06": -0.12}}, {"line": "Ga 2p of atom 60", "is": "the most changed metal within 4 Å", "neighbours": "O at 1.80, 1.83, 1.86 and 2.10 Å; nearest metal In at 2.92 Å", "from_the_defect_Å": 3.09, "in_the_perfect_film": "O at 1.82, 1.85, 1.85 and 1.93 Å; nearest metal In at 3.16 Å", "moved_from_there_Å": 1.25, "initial-state_shift_in_r²SCAN_eV": 0.35, "of_which_the_change_from_the_perfect_film_eV": 0.29, "shift_with_the_hole_eV": {"r²SCAN": 0.29, "LAK": 0.32, "HSE06": 0.3}}], "other_atoms_within_4_Å": {"columns": "the atom (and its neighbours), its distance from the defect in Å, its initial-state shift in r²SCAN, and the change in that from the perfect film, in eV", "rows": ["O 75 (In2Ga, was In3Ga) 1.90 0.39 0.12", "In 3 (4 O, was 5 O) 2.47 0.62 0.24", "In 40 (4 O, was 5 O) 2.59 0.24 0.11", "Ga 71 (4 O) 2.86 0.07 0.04", "O 131 (InGa2, was In2Ga2) 2.94 0.22 -0.20", "O 112 (In4) 2.95 0.69 0.17", "O 93 (InGa2) 3.13 0.23 0.01", "O 74 (In2Ga) 3.30 0.10 0.16", "O 162 (In4) 3.34 0.36 0.19", "O 86 (In4) 3.43 0.30 0.06", "O 140 (In3) 3.47 -0.04 -0.04", "O 160 (In2Ga) 3.47 0.24 0.04", "In 50 (5 O) 3.48 0.19 0.21", "O 88 (In2Ga, was In3Ga) 3.48 -0.05 -0.01", "In 37 (6 O) 3.62 0.42 0.23", "In 23 (6 O) 3.63 -0.35 -0.08", "Ga 59 (4 O) 3.73 -0.05 0.03"]}, "initial-state_shifts_in_r²SCAN_of_the_cell's_107_O": {"mean_change_from_the_perfect_film_of_the_11_within_4_Å_eV": 0.03, "greatest_eV": {"here": 0.85, "at_the_same_sites_in_the_perfect_film": 0.73}, "number_over_+0.8_eV": {"here": 1, "at_the_same_sites_in_the_perfect_film": 0}}, "rough_addition_to_the_shifts_beside_the_defect_if_it_were_alone,_with_no_background_or_free_carriers,_as_a_point_charge_in_the_film's_calculated_static_permittivity_eV": 0.33, "mean_seconds_for_one_hole_on_16_vCPUs,_with_the_last_two_starting_from_r²SCAN's_orbitals": {"the start in PBEsol": 155, "r²SCAN": 275, "LAK": 373, "HSE06": 1820}, "run_times": ["r²SCAN ground state, with core levels and field gradients, in VASP, 2 runs (179 to 180 atoms): 660 to 956 s each on 16 vCPUs (AMD EPYC, Intel Xeon).", "single points with a core hole in r²SCAN, then LAK, then HSE06, in VASP, 2 runs (179 atoms): 2,226 to 3,024 s each on 16 vCPUs (AMD EPYC, Intel Xeon).", "LAK ground state, with core levels and field gradients, in VASP (179 atoms): 1,399 s on 16 vCPUs (AMD EPYC).", "HSE06 ground state, with core levels and field gradients, in VASP (179 atoms): 3,333 s on 16 vCPUs (AMD EPYC)."]}